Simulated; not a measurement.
{"formula": "CuCdRhF6", "space_group": "P4_2nm", "property": "effective masses", "method": {"name": "r²SCAN without spin–orbit coupling or phonons, as the bare bands' conductivity masses, averaged over each edge's carriers at 300 K", "program": "The DFT code and BoltzTraP2 26.3.1"}, "notes": ["A carrier's mass is the harmonic mean over directions.", "The distance to the next band is the least at one k-point, among the states within 0.1 eV of the edge.", "Coordinates of k are in the reciprocal axes of the conventional cell.", "The remaining notes are on the crystal's structure and ground state.", "r²SCAN puts Cu's and Ag's filled d levels too high, so such a compound's gap is typically 1 to 2 eV too narrow, and can close."], "caution": "Some of these results are doubtful; see the notes after them.", "values": {"electron_mass_mₑ": 1.9, "electron_masses_by_direction_mₑ": {"in the ab plane": 1.3, "along c": 34}, "electron_density_of_states_mass_mₑ": 2.7, "effective_density_of_conduction_states_at_300_K_per_cm3": 1.1e+20, "conduction_bottom_at": "A", "distance_to_the_next_conduction_band_eV": 0.0, "hole_mass_mₑ": 26, "hole_masses_by_direction_mₑ": {"in the ab plane": 23, "along c": 37}, "hole_density_of_states_mass_mₑ": 34, "effective_density_of_valence_states_at_300_K_per_cm3": 4.9e+21, "valence_top_at": "near k = (0.3, 0, 0)", "distance_to_the_next_valence_band_eV": 0.0}, "structure": {"cell": {"a": 4.885, "c": 9.962}, "sites": [["Cu", "2a", 0, 0, 0], ["Cd", "2a", 0, 0, 0.3293], ["Rh", "2a", 0, 0, 0.6622], ["F", "4c", 0.1819, 0.1819, 0.8219], ["F", "4c", 0.1963, 0.1963, 0.5112], ["F", "4c", 0.2077, 0.2077, 0.1565]], "relaxed_in": "r²SCAN", "starting_structure": "a calculated one from the Alexandria database"}, "ground_state": {"method": "r²SCAN", "program": "dft", "energy_above_hull_meV_per_atom": 106, "magnetic_order": "none"}, "notes_on_the_results": {"notes": ["HSE06 puts the valence top at X, so the holes' masses may differ from these.", "The gap of these bands, 0.63 eV, is well under HSE06's with spin–orbit coupling, 1.52, but HSE06 can overstate the gaps of such compounds, so either may be the nearer."], "on_the_method": {"known_error": "We have no test on bands as narrow as its holes', whose masses depend strongly on the functional, and whose real carriers often hop as small polarons."}}, "run_times": {"this_property": ["r²SCAN single point with band energies (18 atoms, 100 k-points, bands at 32 k-points): 13 s on 4 vCPUs (AMD EPYC).", "r²SCAN single point with band energies, 4 runs (18 atoms, 100 k-points): from 15 s (bands at 150 k-points) to 24 s (bands at 320 k-points) on 16 vCPUs (AMD EPYC), summing to 75 s.", "BoltzTraP2, band interpolation and Boltzmann transport (18 atoms, 8 bands, 307 irreducible k-points): 7 s on 4 vCPUs (AMD EPYC).", "Together these used 21 vCPU-minutes."]}}